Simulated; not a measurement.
{"formula": "BaPt3In4", "space_group": "P4/mmm", "property": "electric field gradients and quadrupole couplings", "method": {"name": "r²SCAN", "program": "dft", "known_error": "These runs use's own PAW data, which differ from the ground state's."}, "notes": ["The gradients are for atoms at rest. Vzz is the tensor's principal value of largest size. A coupling is the size of eQVzz/h, for the isotope's tabulated quadrupole moment Q (Stone, IAEA, INDC(NDS)-0833, 2021). A site's number counts its element's sites in the structure's order.", "Spin–orbit coupling is left out, which can move the gradients at and beside Pt and In. In our tests it moved some heavy elements' by next to nothing, and Bi's in Bi₂Se₃ by over half."], "caution": "Some of these results are doubtful; see the notes after them.", "structure": {"cell": {"a": 4.565, "c": 8.985}, "sites": [["Ba", "1a", 0, 0, 0], ["Pt", "1b", 0, 0, 0.5], ["Pt", "2h", 0.5, 0.5, 0.1513], ["In", "4i", 0, 0.5, 0.3242]], "relaxed_in": "r²SCAN", "starting_structure": "a guess, made by putting other elements into another crystal's structure, and relaxing or resizing it with learned potentials"}, "values": {"sites": {"Ba": {"Vzz_1e21_V_per_m2": 10.8, "asymmetry": 0.0, "isotope": "137Ba", "quadrupole_coupling_size_MHz": 61.7, "highest_NQR_line_MHz": 30.9}, "Pt1": {"Vzz_1e21_V_per_m2": 4.24, "asymmetry": 0.0, "Vzz_axis": "along c"}, "Pt2": {"Vzz_1e21_V_per_m2": -10.6, "asymmetry": 0.0, "Vzz_axis": "along c (towards a neighbouring Pt)"}, "In": {"Vzz_1e21_V_per_m2": 2.81, "asymmetry": 0.28, "isotope": "115In", "quadrupole_coupling_size_MHz": 52.4, "highest_NQR_line_MHz": 8.68}}}, "ground_state": {"method": "r²SCAN", "program": "dft", "energy_above_hull_meV_per_atom": 21, "magnetic_order": "none"}, "notes_on_the_results": {"notes": ["By Löwdin's projections in the DFT code, Pt1's d orbitals hold 9.10 electrons, and dxy + dx²−y² − (dxz + dyz)/2 − dz² is −0.02, with z along the axis of Vzz; Pt2's d orbitals hold 9.13 electrons, and dxy + dx²−y² − (dxz + dyz)/2 − dz² is −0.01, with z along the axis of Vzz. These counts move charge from anions to cations, so they compare only between sites with like neighbours, and to about 0.03 electron. A positive imbalance makes Vzz more positive, but uneven p orbitals, which aren't counted, often outweigh it.", "The gradient at Pt1 and Pt2 is what is left of large parts that cancel.", "At Ba and In, a coarser mesh of k-points may change the gradient by up to a quarter, or by 0.04 × 10²¹ V/m² where it is small.", "We haven't compared a gradient at Pt1 and Pt2 with measurement, so the known error doesn't cover it."]}, "run_times": {"this_property": ["r²SCAN single point with electric field gradients (8 atoms, 2,028 k-points): 66 s on 4 vCPUs (Intel Xeon).", "r²SCAN single point with electric field gradients on a coarser k-mesh as a check (8 atoms, 980 k-points): 47 s on 4 vCPUs (Intel Xeon).", "r²SCAN single point (8 atoms, 486 k-points): 19 s on 4 vCPUs (AMD EPYC).", "Together these used 8.8 vCPU-minutes."]}}